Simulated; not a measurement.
{"formula": "Mg3VRh4", "space_group": "P4/mmm", "property": "orbital make-up of the electronic states", "method": {"name": "r²SCAN, with Löwdin's projections of the states", "program": "our DFT code", "known_error": "In our tests on 61 crystals, our DFT code and VASP agreed within 0.05 eV on a centre and 1 point on a share nine times in ten, but another choice of orbitals often changes a share by 10 to 60% of itself, and typically moves a centre by 0.1 eV, or by 0.3 for an early metal's d and 0.7 for a metal's p."}, "notes": ["Our DFT code projects the states on free atoms' orbitals, made orthogonal by Löwdin's method, and our own script averages over energy, so counts and shares are approximate.", "A shell's centre is the mean energy of the middle 80% of its filled states, over all its element's atoms, and its marks are the means around their 10% and 90% points. Its count includes its share of the bonds, so a formally empty shell has one too.", "Energies are from the Fermi level, and states are counted down to −12 eV, or −17 for V 3d. A shell may have gaps between its marks, so its centre is a mean and needn't be a level. Weight in a distant band can pull a mark far out, and the centre too.", "Densities of states are of both spins, and are converged to about 5%, except beside narrow peaks and in dips. Those at the Fermi level are averaged over about 0.1 eV, so beside a steep edge they take in its tail.", "The rest of the states lies in shells that aren't named, such as most elements' outer s, or in no orbital, as between the atoms. Most metals' empty p shells aren't projected on, so their neighbours' counts and shares take in part of that weight.", "The remaining notes are on the crystal's structure and ground state.", "r²SCAN can give a metal moments that are too large, or that the real one lacks, and can choose the wrong order."], "caution": "The crystal's structure or ground state is in some doubt; see the notes after the results.", "structure": {"cell": {"a": 3.052, "c": 12.381}, "sites": [["Mg", "1a", 0, 0, 0], ["Mg", "2g", 0, 0, 0.2477], ["V", "1b", 0, 0, 0.5], ["Rh", "2h", 0.5, 0.5, 0.126], ["Rh", "2h", 0.5, 0.5, 0.3854]], "relaxed_in": "r²SCAN", "starting_structure": "a calculated one from the Alexandria database"}, "values": {"filled_shells": {"V 3d": {"electrons_per_atom": 3.7, "centre_eV": -2.68, "lower_mark_eV": -4.7, "upper_mark_eV": -0.3}, "Rh 4d": {"electrons_per_atom": 8.7, "centre_eV": -2.43, "lower_mark_eV": -4.3, "upper_mark_eV": -0.8}}, "states_at_the_fermi_level_per_eV_per_atom": 0.52, "mean_states_per_eV_per_atom_in_ranges_from_the_fermi_level": {"−1.5 to 0 eV": 0.98, "−0.3 to 0 eV": 0.52, "0 to 0.3 eV": 0.6, "0 to 1.5 eV": 0.7}, "shares_at_the_fermi_level_percent": {"Rh 4d": 46, "V 3d": 34, "the rest": 20}, "states_at_the_fermi_level_per_eV_per_atom_of_its_element": {"V 3d": 1.4, "Rh 4d": 0.48}}, "ground_state": {"method": "r²SCAN", "program": "our DFT code", "energy_above_hull_meV_per_atom": 40, "magnetic_order": "antiferromagnetic", "kind_of_order_is_decided_in_this_method": false}, "notes_on_the_results": {"notes": ["Within 1.5 eV of the Fermi level the density of states, per eV and atom and averaged over about 0.1 eV, is highest (1.40) at −1.10 eV. Within 1.5 eV of the Fermi level it is lowest (0.51) at −0.15 eV.", "The remaining notes are on the crystal's structure and ground state.", "Another structure of this formula, one built by analogy with a form of ThMg₃Rh₄, in space group R-3m, lies 36 meV per atom below the crystal.", "The magnetic order is undecided, since the lowest states are too close to rank with confidence."]}, "run_times": {"this_property": ["Our DFT code, r²SCAN single point with density of states (16 atoms, 432 k-points, 1,323-point k-mesh for the density of states, spin-polarised): 51 s on 16 vCPUs (AMD EPYC)."]}}